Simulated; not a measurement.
{"fragment": "Mo(CO)5", "formula": "MoC5O5", "face": "Mo₃Si(110)", "about": "Part of a network of reactions for the thermal atomic layer deposition of Mo3Si on itself. The slab was cut from the crystal at rev-vdW-DF2's lattice (a = 4.891 Å), and is 6.7 Å thick, with its lowest 44% of atoms held and Si outermost. In rev-vdW-DF2 it had the lowest surface energy of 15 endings of 5 low-index faces that aren't polar, each in its smallest cell, at chemical potentials midway between those of the film's equilibria with its two neighbouring solids. In rev-vdW-DF2's tests of this slab with Cl, CO and an adatom, a finer k-mesh than the energies' moved an energy of adsorption by up to 0.008 eV (0.5%), a wider cell (where the site was the same) by 0.005 eV (0.3%), and more held layers by 0.05 eV (3.1%), where the percentages are of those energies' mean size.", "method": "Plane-wave PAW DFT. rev-vdW-DF2 made the structures and vibrations, from starts that learned potentials proposed, and r²SCAN+rVV10, optB88-vdW and RPBE are single points on those structures. optB88-vdW is close kin to rev-vdW-DF2, so their agreement shows little, and RPBE has no dispersion, so it binds large fragments too weakly. A star marks what is adsorbed. Each fragment is alone in its cell on a clean face, where a film that grows is crowded and rough. Energies are electronic, with no zero-point energy unless they say so. The slab is Mo72Si36, with its lowest 48 atoms held, in a cell of 2.03 nm² by 25 Å, with a dipole correction. Its k-mesh is 2×2 shifted for structures and 2×2 shifted for energies, which are extrapolated from a Gaussian smearing of 0.2 eV. Each energy had a search for lower electronic states. rev-vdW-DF2's also tested for a magnet, and the other methods have spin only where it found one. Free molecules and solids were relaxed in rev-vdW-DF2 too, in cells and meshes of their own, and each method has one cutoff for them and the slab. Atoms count as bonded within 1.22 times the sum of their covalent radii plus 0.1 Å, and hollows of different stacking aren't told apart. Wavenumbers are with the slab held still, so by the reduced mass the stretch of a bond to one of its atoms is too low, by up to about half where that atom is much the lighter.", "search": "The learned potential PET-MAD relaxed 112 starts, which were made by docking it at random sites. It then tried 96 changes to the lowest. Another learned potential relaxed 144 more starts. DFT relaxed 4 of the proposed structures.", "known_errors": ["Against 9 binding energies of H, O and small molecules on Ru, Rh and Ir, derived from measurements, the mean absolute error was 0.33 eV (29% of the mean size) in rev-vdW-DF2, 0.49 (43%) in r²SCAN+rVV10, 0.33 (29%) in optB88-vdW and 0.29 (25%) in RPBE. In rev-vdW-DF2, all of them were too strong. RPBE's error is mostly that of NH₃ and two alkanes, which it binds too weakly or not at all. In rev-vdW-DF2, 7 differences between them of over 0.2 eV (0.61 on average) were 25% off, and 100% had the right sign. So rev-vdW-DF2 missed our pass mark (0.2 eV and 25%, with differences under 50% off and 85% right in sign). Trends between faces are barely tested. No measured case had a halogen, a precursor or a large ligand, or was on Mo or a compound.", "In all 26 whole reactions that were checked against tabulated enthalpies (of metal halides, carbonyls and RuO₄), all four methods put the way from the gaseous precursor to the film too far uphill, by a mean 1.6 to 1.9 eV a molecule (47% to 57% of the mean size). Their spread doesn't show this error, and how it's shared among the steps is unknown.", "A random 75 early fragments were searched again, about three times as hard and from another seed. In rev-vdW-DF2 that found a state over 0.1 eV lower (3% of a mean formation energy) in 6 of them, by at most 0.8 eV. The larger ones among them had had about 50 to 65 starts on PET-MAD, where later ones have 112."], "first_starts_that_became_something_else_on_PET-MAD": {"Mo(CO)4* + CO*": 25, "Mo(CO)3* + 2 CO*": 11, "Mo(OCCO)(CO)3*": 5, "Mo(CCO)(CO)2* + CO* + O*": 1, "others": 1}, "formation_energy_eV": {"reaction": "Mo(solid) + 5 CH4(g) + 5 H2O(g) → Mo(CO)5* + 15 H2(g)", "rev-vdW-DF2": 7.76, "r²SCAN+rVV10": 9.13, "optB88-vdW": 7.29, "RPBE": 9.62, "range": "2.33 eV, 28% of their mean size (1.84 eV without RPBE)", "signs": "agree"}, "in_rev-vdW-DF2": {"bonded": "Mo to 2 Mo and 2 Si; C to 2 Mo and 1 Si; O to 1 Mo; C to 1 Mo", "bonds_to_the_slab_Å": {"Mo1–Si(s)": [2.66, 2.84], "Mo1–Mo(s)": [2.81, 2.98], "C4–Si(s)": [2.06], "C4–Mo(s)": [2.33, 2.42], "O5–Mo(s)": [2.13], "C8–Mo(s)": [2.04]}, "own_bonds_Å": {"Mo1–C2": 2.05, "C2–O3": 1.16, "Mo1–C4": 2.14, "C4–O5": 1.28, "Mo1–C6": 2.02, "C6–O7": 1.15, "C8–O9": 1.17, "Mo1–C10": 1.98, "C10–O11": 1.16}, "bader_charge_e": -1.41, "bader_charges_e": {"Mo1": 1.1, "C2": 0.82, "O3": -1.11, "C4": -0.14, "O5": -1.08, "C6": 0.87, "O7": -1.09, "C8": 0.66, "O9": -1.12, "C10": 0.8, "O11": -1.12}, "work_function_eV": {"clean": 4.7, "with_it": 5.18}, "d_band_centre_of_the_bonded_atoms_when_clean_eV": -0.28, "largest_move_of_a_slab_atom_Å": 0.22, "wavenumbers_cm-1": "31 41 50 66 72 80 84 91 113 129 149 177 257 323 341 370 377 387 393 406 415 426 435 463 468 491 509 549 1292 1849 1928 1957 1999", "poses_and_their_eV_above_it_on_the_structures_mesh": [["Mo to 2 Mo and 2 Si; C to 2 Mo and 1 Si; O to 1 Mo; C to 1 Mo", 0.0], ["Mo to 1 Mo and 1 Si; C to 1 Mo (×2); O to 1 Mo", 0.01], ["Mo to 2 Mo and 1 Si; C to 1 Mo", 0.34]], "structure_Å": "Mo1 0.00 0.00 1.85; C2 -0.32 1.77 2.83; O3 -0.49 2.73 3.45; C4 0.13 -2.04 1.22; O5 0.27 -3.24 1.63; C6 -0.58 -0.92 3.56; O7 -0.87 -1.45 4.54; C8 -2.56 0.80 1.38; O9 -3.29 0.70 2.29; C10 1.87 0.03 2.49; O11 2.98 0.02 2.82; Mo(s) -1.66 0.89 -0.45; Mo(s) 1.20 -0.80 -0.56; Si(s) -1.46 -1.58 0.00; Si(s) 0.93 1.74 0.06; Mo(s) 0.07 -3.66 -0.45"}, "run_times": ["a search for a fragment's poses with the learned potential PET-MAD (119 atoms): 1,654 s on 16 vCPUs (AMD EPYC).", "relaxations with a learned potential, and not DFT (119 atoms): 28 s on one shared H100.", "rev-vdW-DF2 relaxation of a slab, 5 runs (108 to 119 atoms): 55 to 1,115 s each on 16 vCPUs (AMD EPYC).", "rev-vdW-DF2 single point on a slab, with a search for lower electronic states, 4 runs (108 to 119 atoms): 33 to 498 s each on 16 vCPUs (AMD EPYC).", "r²SCAN+rVV10 single point on a slab, with a search for lower electronic states, 2 runs (108 to 119 atoms): 122 to 501 s each on 16 vCPUs (AMD EPYC, Intel Xeon).", "optB88-vdW single point on a slab, with a search for lower electronic states, 2 runs (108 to 119 atoms): 48 to 58 s each on 16 vCPUs (AMD EPYC).", "RPBE single point on a slab, with a search for lower electronic states, 2 runs (108 to 119 atoms): 31 to 53 s each on 16 vCPUs (AMD EPYC).", "rev-vdW-DF2 force constants of an adsorbate by finite differences in the DFT code, 2 runs (119 atoms): 1,422 to 1,624 s each on 16 vCPUs (AMD EPYC, Intel Xeon)."]}